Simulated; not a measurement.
{"formula": "Sr2Cu4AlSi", "space_group": "P-3m1", "property": "optical response and colour of a metal", "method": {"name": "r²SCAN", "program": "dft", "known_error": "In our tests on 21 metals, its reflectance near 633 nm missed the measured one by 4 percentage points in the median, but by 19 to 28 in copper, TiN and AuAl₂, and in an earlier test by 38 in VN."}, "notes": ["The spectrum is that of independent particles, without local fields or spin–orbit coupling. The free electrons' damping isn't calculated, but taken as 0.1 eV. The transitions between bands are smeared by 0.1 eV, and their lifetimes, which would smooth peaks and dips, are left out.", "A reflectance is a flat surface's at normal incidence, and the colour is that of its mirror reflection in daylight. They and ε are means over polarisations. The film is free-standing and has that mean ε, and the sunlight is AM1.5G. The sphere is far smaller than the wavelength, and a value for a range is a mean over photon energy.", "r²SCAN puts the filled d bands of Cu too high, so any transitions from them begin too low, in a true metal by some tenths of an eV.", "The lowest plasmon is taken as the first energy at which ε₁ rises through zero with an ε₂ under 2, or under 5 if that zero is sharp. The strongest peak of energy loss can lie far higher. Over 8 eV ε₁ often grazes zero, so the plasmon can be many eV wide, and another zero could have counted. Its energy hasn't been tested against measurement."], "structure": {"cell": {"a": 4.189, "c": 10.687}, "sites": [["Sr", "2d", "1/3", "2/3", 0.251], ["Cu", "2d", "1/3", "2/3", 0.5318], ["Cu", "2d", "1/3", "2/3", 0.9655], ["Al", "1a", 0, 0, 0], ["Si", "1b", 0, 0, 0.5]], "relaxed_in": "r²SCAN", "starting_structure": "a calculated one from the Open Quantum Materials Database"}, "values": {"unscreened_plasma_energy_of_free_electrons_eV": 4.84, "least_unscreened_plasma_energy_over_polarisations_eV": 2.29, "polarisation_of_plasmon_and_onset": "across c", "lowest_plasmon_eV": 11.77, "interband_onset_eV": null, "reflectance_percent": {"450 nm": 43, "550 nm": 60, "633 nm": 63, "650 nm": 63}, "permittivity_at_633_nm": {"ε1": -8.5, "ε2": 11}, "interband_ε2": {"0.5 eV": 51, "0.75 eV": 27, "1 eV": 16, "1.25 eV": 8.8, "1.5 eV": 12, "2 eV": 10, "3 eV": 6.0, "5 eV": 4.7}, "plasmonic_quality_−ε1/ε2_at_633_nm": 0.75, "colour_CIELAB": {"L*": 82, "a*": -3, "b*": 15, "C*": 16}, "sunlight_absorbed_by_an_opaque_piece_percent": 39, "daylight_through_a_10_nm_film_percent": 45, "width_of_hyperbolic_range_eV": 0.32, "absorption_of_a_small_sphere_in_water_um2_per_um3": {"400 to 700 nm": 32, "700 to 1350 nm": 5.6}, "mean_interband_ε2_from_800_to_2500_nm": 20}, "ground_state": {"method": "r²SCAN", "program": "dft", "energy_above_hull_meV_per_atom": 8, "magnetic_order": "none"}, "notes_on_the_results": {"notes": ["The free electrons' plasma energy is 4.84 eV (5.7 across c and 2.3 along c). The plasmon is given for light polarised across c, where the crystal conducts best. That polarisation's ε₁ first rises through zero at 3.50 eV, but with an ε₂ of 4.9 that is too damped to count as a plasmon. With such a loss a zero counts only if its width is under a fifth of its energy, and this one's width is 1.53 eV. The lowest zero that is sharp, or has little loss, is the plasmon at 11.77 eV.", "Up to 8 eV, the mean ε₂ of the transitions between bands has local peaks of 17 at 1.7 eV and 7.8 at 4.3 eV. For light polarised across c, the ε₂ of the transitions between bands is already over 1 at 0.3 eV, the lowest energy that is looked at, so no onset is given. A clear window, in which it stays under 1 just above the plasmon, is looked for only where the plasmon lies under 5 eV.", "At 633 nm, by axis, ε is −13 + 11i across c and −0.16 + 12i along c. Depending on the polarisation, it reflects 72% across c and 45% along c, a contrast of 27 points.", "Between 0.5 and 5 eV, a small sphere of it in water absorbs with its most prominent peak at 2.72 eV, where its cross-section for each volume is 55 μm² per μm³ and ε is −3.1 + 4.2i for the polarisation that absorbs most. By 5 eV that cross-section has risen further, to 100. The sphere's plasmon needs ε₁ near −3.5 and a small ε₂.", "From 1.15 eV to 1.47 eV the crystal is hyperbolic: ε₁ is negative for one polarisation and positive for another, and in both larger in size than ε₂. The loss matters least at 1.32 eV, where ε is −20 + 10i across c and 11 + 7.4i along c. Its lower end is set by the positive ε₁, and just beyond it ε is 5.8 + 6.2i along c. Its upper end is set by the negative ε₁, and just beyond it ε is −12 + 12i across c."]}, "run_times": {"this_property": ["r²SCAN single point with independent-particle optics (8 atoms, 432 k-points, 111 bands, k·p interpolation between the k-points): 62 s on 4 vCPUs (AMD EPYC)."]}}